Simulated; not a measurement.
{"kind": "the pinning of a ferroelectric domain wall by a point defect", "material": "AlN", "phase": "wurtzite (P6₃mc), whose non-polar parent has flat hexagonal layers. That phase is assumed, and needn't be the stable one, nor switch in practice", "condition": "on its own relaxed lattice", "wall": "180° wall on (10-10), the zigzag inversion boundary IDB*", "defect": "O in place of N, with a charge of +1", "site": "at (0.667, 0.333, 0) of the non-polar parent's cell", "method": "Plane-wave PAW DFT at 0 K, with no applied field and no zero-point energy, in our DFT code, whose builds are named with the runs below. The main method is r²SCAN+rVV10, on whose forces the structures were relaxed. The periodic cell has 432 sites and two walls, and is 24 Å long. Its vectors are held at the clean cell's, midway through a step. The defect repeats every 12.4 Å along the wall, one to 185 Å², and every energy is for that area. A uniform background balances its charge, with no correction. Its images make a charged sheet, whose field can attract a wall that is more polarisable than a domain. One wall was put at 4 places, 2.7 Å apart. At each, the defect began on its own site, wherever the switching had carried that, and its diffusion wasn't searched. Deep in a domain the defect lies 7.2 Å or more from either wall. Each time DFT relaxed it, the learned potential PET-MAD then relaxed 11 shaken copies, and DFT tried the lowest other forms that it found, and those from the wall's other places, if any. A wall's stated distance leaves out any slide or lean of under a fifth of a step. At its lowest place, the host's moves and any empty site count from a clean cell whose wall lies only about there, which can shift them by 0.1 Å or more. A climbing elastic band joins each place to the next. It began on the clean wall's path, and on another too where PET-MAD found a lower one from other orders of the moving rows. The wall was held flat, so that all the rows of atoms in one plane reverse together, and PET-MAD proposed the band's steps. A wall that moves row by row meets lower barriers. The values in r²SCAN, PBEsol, LDA and HSE06 are single points on the main method's structures, stretched to each one's own lattice, which tend to agree better than separate relaxations would. Our DFT code's energies are on a shifted 2×2×1 k-mesh, at a cutoff of 540 eV (510 in HSE06). Its search for lower electronic states was on for each of those points, which were closed shells, without spin.", "numerical_checks": "For 55 cases in AlN, GaN and ZnO, a cell of 1.5 or 2 times the area, with longer columns, changed 54 bindings by 0.012 eV on average (7% of their mean size, and 0.15 eV at most, though some under 0.04 eV rose by half or more), and one by 0.22 eV, or 46% (GaN's N vacancy with a charge of +3, which took another form in the wider cell). But the barrier through the defect, less the clean wall's, fell in 46 of the 47 that have one, on average by about 100% of its mean size, and in nine enough to change its sign. For three defects in PbTiO₃, at 2.25 times the area, those two changes were 27% and 87%. For six at HfO₂'s Pbca wall, at twice the area, they were 7% and 104%, and for a charged vacancy the second changed sign. At another of HfO₂'s (010) walls three bindings fell by 8 to 38%, most for a charged vacancy that had held the wall partway through a step. So barriers, and such bindings, hold only for the cell that is named. Other walls of fluorites, and the niobates, hadn't been compared so. In 16 cases VASP's bindings on the same structures differed by 4% on average. Three times as many shaken copies changed none of 15 defects in AlN, HfO₂ and PbTiO₃ by over 1 meV, but shakes can miss a lower form altogether. Only fluorites can have had such starts, and the method says if they did. ", "series": ["The 180° wall on (10-10), the zigzag inversion boundary IDB*, in AlN, on its own relaxed lattice, with a defect at (0.667, 0.333, 0) of the non-polar parent's cell, in a supercell of 432 sites, changing the defect", "The 180° wall on (10-10), the zigzag inversion boundary IDB*, in AlN, with O in place of N, with a charge of +1, at (0.667, 0.333, 0) of the non-polar parent's cell, changing the cell's width"], "lab_check": "No measured barrier or binding energy was found, nor any directly measured wall energy, so those are unchecked. The main method met five of six marks on walls' structure and gap, which were set beforehand. At GaN's (10-10) wall one domain's Ga layers lie 7.5 pm along c from the other's N layers, against a measured 8 ± 1 (7% less), and the wall expands by 4.7 pm, against 0 ± 4, which is the miss (1.7% of the planes' spacing; Labat et al., doi:10.1021/acsnano.5b03857). That plane is lower than (11-20), as is seen. The gap there is unchanged within 0.4%, where luminescence suggests a fall of 0.55% (arXiv:1607.04036). That met its mark only barely, so small changes of a gap shouldn't be trusted. In GaN with 31% Sc, the steps between facing columns are 2% larger for the metals, and 15% smaller for N, than those imaged in a film that its authors modelled at that share (arXiv:2312.08645).", "frame": "The wall lies in the xy plane, with the domain A above it and B below, and a step moves it upwards, so that B grows. From the non-polar parent, A's cations are shifted against its anions towards +x, and B's towards −x, and at a 90° wall both towards +z as well. A row is a line of atoms along x.", "meanings": "The binding energy is how far the lowest of the wall's places lies below the defect deep in the domain that it prefers. It's about zero or negative for a defect that repels the wall. The highest climb is the largest rise from any place to a later one as the wall passes, where steps beyond those calculated are taken to have the clean barrier.", "binding_energy_eV": {"r²SCAN+rVV10": 0.136, "r²SCAN": 0.135, "PBEsol": 0.131, "LDA": 0.133, "HSE06": 0.139}, "energy_deep_in_B_less_that_deep_in_A_eV": {"r²SCAN+rVV10": 0.0, "r²SCAN": 0.0, "PBEsol": 0.0, "LDA": 0.0, "HSE06": 0.0}, "clean_wall's_barrier_eV": {"r²SCAN+rVV10": 6.034, "r²SCAN": 6.017, "PBEsol": 5.594, "LDA": 5.791, "HSE06": 5.947}, "barrier_of_the_step_through_the_defect_upwards_and_downwards_eV": {"r²SCAN+rVV10": [5.566, 5.779], "r²SCAN": [5.553, 5.766], "PBEsol": [5.143, 5.342], "LDA": [5.325, 5.528], "HSE06": [5.477, 5.691]}, "highest_climb_to_pass_the_defect_upwards_and_downwards_eV": {"r²SCAN+rVV10": [6.17, 6.17], "r²SCAN": [6.152, 6.152], "PBEsol": [5.725, 5.725], "LDA": [5.924, 5.924], "HSE06": [6.086, 6.086]}, "agreement": "The methods agree on the sign of the defect's binding energy to the wall, and span 6% of the largest value. The methods agree on the sign of the barrier of the step through the defect, as the mean of its two directions, less the clean wall's, and span 4% of the largest value. The methods agree on the sign of the highest climb to pass the defect, in the harder direction, less the clean wall's barrier, and span 5% of the largest value.", "as_the_wall_passes": {"states": ["defect deep in A", "wall 4.5 Å below the defect", "top of band 1", "wall 1.8 Å below the defect", "top of band 2", "wall 0.9 Å above the defect", "top of band 3", "wall 3.6 Å above the defect", "defect deep in B"], "energies_eV": {"r²SCAN+rVV10": [0.0, 0.012, 6.001, 0.077, 5.644, -0.136, 6.025, -0.037, 0.0], "r²SCAN": [0.0, 0.013, 5.983, 0.079, 5.631, -0.135, 6.006, -0.037, 0.0], "PBEsol": [0.0, 0.011, 5.565, 0.068, 5.211, -0.132, 5.585, -0.033, 0.0], "LDA": [0.0, 0.011, 5.76, 0.07, 5.395, -0.133, 5.782, -0.033, 0.0], "HSE06": [0.0, 0.012, 5.914, 0.075, 5.552, -0.139, 5.933, -0.035, 0.0]}}, "in_r²SCAN+rVV10": {"clean_wall_energy_mJ_per_m2": 257, "single_domain": {"lattice_Å": {"a": 3.104, "c": 4.973}, "change_of_polarisation_as_the_wall_passes_by_Berry_phases_µC_per_cm2": 269.7}, "deep_in_A": {"O in place of N": {"distances_to_the_nearest_counter_ions_Å": [1.95, 1.95, 1.95, 1.97, 3.12], "Bader_charge": -1.8}, "furthest_move_of_a_host_atom": "Al, by 0.08 Å"}, "deep_in_B": {"O in place of N": {"distances_to_the_nearest_counter_ions_Å": [1.95, 1.95, 1.95, 1.97, 3.12], "Bader_charge": -1.8}, "furthest_move_of_a_host_atom": "Al, by 0.08 Å"}, "at_the_lowest_of_the_wall's_places": {"O in place of N": {"distances_to_the_nearest_counter_ions_Å": [1.92, 1.92, 1.94, 2.02, 3.11], "Bader_charge": -1.79}, "furthest_move_of_a_host_atom": "Al, by 0.13 Å"}}, "from_the_last_filled_level_to_the_first_empty_one_on_the_k-mesh_deep_in_A_deep_in_B_and_at_the_lowest_place_eV": {"about": "The charged sheet bends the bands across this cell, which can narrow these by 1 eV or more, and in a squat cell its images can widen them. So they're neither the crystal's gap nor a lone defect's level.", "r²SCAN+rVV10": [4.99, 4.99, 4.96], "HSE06": [5.74, 5.74, 5.72], "with_the_walls_and_no_defect": {"r²SCAN+rVV10": 5.18, "HSE06": 5.93}}, "structure_in_r²SCAN+rVV10": {"about": "The atoms within 3.9 Å of the defect at the lowest of the wall's places, in Å from it.", "atoms": ["O 0.000 0.000 0.000", "Al -0.611 -1.593 -0.882", "Al -0.611 1.594 -0.882", "Al 0.091 0.000 1.935", "Al 2.023 0.000 0.017", "N 1.972 0.000 1.865", "N -2.472 -1.534 -0.852", "N -2.472 1.535 -0.852", "N 2.469 -1.551 -0.862", "N 2.469 1.552 -0.862", "N -0.007 -1.539 -2.640", "N -0.007 1.539 -2.640", "N -0.015 -3.088 0.014", "N -0.015 3.088 0.014", "Al -3.113 0.000 0.004", "N -0.510 -1.547 2.736", "N -0.510 1.548 2.736", "N -2.974 0.001 1.872", "Al -0.604 0.000 -3.560", "Al 1.892 -1.551 -2.670", "Al 1.892 1.552 -2.670", "Al 0.078 -3.112 1.895", "Al 0.078 3.113 1.895", "Al 1.909 -3.113 0.011", "Al 1.909 3.113 0.010"]}, "run_times": ["r²SCAN+rVV10 relaxation of the unit cell in our DFT code, with starts or steps proposed by the learned potential PET-MAD, and its Berry phases (4 atoms): 26 s on 8 vCPUs (AMD EPYC).", "r²SCAN+rVV10 relaxations and elastic bands of a clean wall in our DFT code, with starts or steps proposed by the learned potential PET-MAD (36 atoms): 259 s on 8 vCPUs (AMD EPYC).", "r²SCAN+rVV10 single points in our DFT code, with a search for lower electronic states (36 atoms): 39 s on 8 vCPUs (AMD EPYC).", "r²SCAN+rVV10 relaxations and elastic bands of the clean wall in the defect's cell, in our DFT code, with starts or steps proposed by the learned potential PET-MAD (432 atoms): 4,038 s on 32 vCPUs (AMD EPYC).", "r²SCAN+rVV10 relaxations of the defect with the wall at one place, in our DFT code, with starts or steps proposed by the learned potential PET-MAD, 6 runs (432 atoms): 237 to 285 s each on 16 vCPUs (AMD EPYC).", "r²SCAN+rVV10 relaxations in our DFT code, where the defect's forms at the wall's places differed, from each other's: 6 s on 16 vCPUs (AMD EPYC).", "r²SCAN+rVV10 elastic bands of one step of the wall, in our DFT code, with starts or steps proposed by the learned potential PET-MAD, 3 runs (432 atoms): 4,085 to 7,847 s each on 16 vCPUs (AMD EPYC).", "r²SCAN+rVV10 single points in our DFT code, with a search for lower electronic states, 2 runs (432 atoms): 626 to 942 s each on 16 vCPUs (AMD EPYC).", "r²SCAN relaxation of the unit cell in our DFT code, with starts or steps proposed by the learned potential PET-MAD, and its Berry phases (4 atoms): 22 s on 8 vCPUs (AMD EPYC).", "r²SCAN single points in our DFT code, with a search for lower electronic states, 2 runs (432 atoms): 438 to 824 s each on 16 vCPUs (AMD EPYC).", "PBEsol relaxation of the unit cell in our DFT code, with starts or steps proposed by the learned potential PET-MAD, and its Berry phases (4 atoms): 20 s on 8 vCPUs (AMD EPYC).", "PBEsol single points in our DFT code, with a search for lower electronic states, 2 runs (432 atoms): 320 to 609 s each on 16 vCPUs (AMD EPYC).", "LDA relaxation of the unit cell in our DFT code, with starts or steps proposed by the learned potential PET-MAD, and its Berry phases (4 atoms): 17 s on 8 vCPUs (AMD EPYC).", "LDA single points in our DFT code, with a search for lower electronic states, 2 runs (432 atoms): 318 to 803 s each on 16 vCPUs (AMD EPYC).", "HSE06 relaxation of the unit cell in our DFT code, with starts or steps proposed by the learned potential PET-MAD (4 atoms): 19 s on 8 vCPUs (AMD EPYC).", "HSE06 single points in our DFT code, with a search for lower electronic states, 2 runs (432 atoms): 184 to 317 s each on one H200."]}